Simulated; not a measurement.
{"formula": "TiTaO4", "space_group": "I4_1md", "property": "Bader charges", "method": {"name": "r²SCAN+U (U = 1.4 eV on Ti), with Bader's analysis of the density", "program": "our DFT code", "known_error": "In our tests on over 100 crystals, our DFT code's and VASP's mean charges of an element differed by 0.01 e in the median, and by about 0.3 e at most, in perchlorates, where our DFT code's match a calculation with all the electrons."}, "notes": ["A Bader charge is not an oxidation state: in a salt it's usually smaller, and in an alloy it also counts how the atoms share the space.", "Our own script averages the atoms' charges, and gives any maximum of the density on a bond between two like atoms of a non-metal or metalloid to those atoms.", "The values leave out spin–orbit coupling.", "The remaining notes are on the crystal's structure and ground state.", "r²SCAN+U can choose the wrong magnetic order, or give one to a crystal that really has none.", "A U can give moments to a compound with one d electron that really has none, as it does the metal SrVO₃, and VO₂, whose ions really pair."], "values": {"mean_charges_e": {"Ti": 2.11, "Ta": 3.05, "O": -1.29}, "mean_basin_volumes_Å3": {"Ti": 8.3, "Ta": 9.0, "O": 12.8}}, "structure": {"cell": {"a": 6.655, "c": 6.192}, "sites": [["Ti", "4a", 0, 0, 0], ["Ta", "4a", 0, 0, 0.4887], ["O", "8b", 0, 0.1981, 0.7373], ["O", "8b", 0, 0.2017, 0.2631]], "relaxed_in": "r²SCAN+U (U = 1.4 eV on Ti)", "starting_structure": "a calculated one from the Materials Project"}, "ground_state": {"method": "r²SCAN+U", "program": "our DFT code", "energy_above_hull_meV_per_atom": 0, "magnetic_order": "antiferromagnetic"}, "run_times": {"this_property": ["Our DFT code, r²SCAN+U single point with Bader charges (24 atoms, 128 k-points, spin-polarised): 65 s on 16 vCPUs (Intel Xeon)."]}}